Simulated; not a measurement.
{"formula": "Mg8RuPt2", "space_group": "Immm", "property": "orbital make-up of the electronic states", "method": {"name": "r²SCAN, with Löwdin's projections of the states", "program": "our DFT code", "known_error": "In our tests on 61 crystals, our DFT code and VASP agreed within 0.05 eV on a centre and 1 point on a share nine times in ten, but another choice of orbitals often changes a share by 10 to 60% of itself, and typically moves a centre by 0.1 eV, or by 0.3 for an early metal's d and 0.7 for a metal's p."}, "notes": ["Our DFT code projects the states on free atoms' orbitals, made orthogonal by Löwdin's method, and our own script averages over energy, so counts and shares are approximate.", "A shell's centre is the mean energy of the middle 80% of its filled states, over all its element's atoms, and its marks are the means around their 10% and 90% points. Its count includes its share of the bonds, so a formally empty shell has one too.", "Energies are from the Fermi level, and states are counted down to −12 eV. A shell may have gaps between its marks, so its centre is a mean and needn't be a level. Weight in a distant band can pull a mark far out, and the centre too.", "Densities of states are of both spins, and are converged to about 5%, except beside narrow peaks and in dips. Those at the Fermi level are averaged over about 0.1 eV, so beside a steep edge they take in its tail.", "These states are calculated without spin–orbit coupling, which would split Pt 5d."], "caution": "Some of these results are doubtful; see the notes after them.", "structure": {"cell": {"a": 4.382, "b": 7.354, "c": 12.159}, "sites": [["Mg", "4g", 0, 0.3097, 0], ["Mg", "4i", 0, 0, 0.1408], ["Mg", "8l", 0, 0.2174, 0.3456], ["Ru", "2b", 0, 0.5, 0.5], ["Pt", "4j", 0.5, 0, 0.3004]], "relaxed_in": "r²SCAN", "starting_structure": "a calculated one from the Alexandria database"}, "values": {"filled_shells": {"Ru 4d": {"electrons_per_atom": 8.2, "centre_eV": -1.49, "lower_mark_eV": -2.7, "upper_mark_eV": -0.6}, "Pt 5d": {"electrons_per_atom": 9.5, "centre_eV": -3.42, "lower_mark_eV": -4.2, "upper_mark_eV": -2.4}}, "states_at_the_fermi_level_per_eV_per_atom": 0.41, "mean_states_per_eV_per_atom_in_ranges_from_the_fermi_level": {"−1.5 to 0 eV": 0.55, "−0.3 to 0 eV": 0.39, "0 to 0.3 eV": 0.39, "0 to 1.5 eV": 0.33}, "shares_at_the_fermi_level_percent": {"Ru 4d": 19, "Pt 5d": 6, "the rest": 75}, "states_at_the_fermi_level_per_eV_per_atom_of_its_element": {"Ru 4d": 0.85, "Pt 5d": 0.14}}, "ground_state": {"method": "r²SCAN", "program": "our DFT code", "energy_above_hull_meV_per_atom": 58, "magnetic_order": "none"}, "notes_on_the_results": {"notes": ["Within 1.5 eV of the Fermi level the density of states, per eV and atom and averaged over about 0.1 eV, is highest (1.05) at −1.25 eV. It stays above half of that from −2.03 to −1.07 eV, which reaches beyond those 1.5 eV. Within 1.5 eV of the Fermi level it is lowest (0.28) at +1.45 eV.", "The rest of the states lies in shells that aren't named, such as most elements' outer s, or in no orbital, as between the atoms. At the Fermi level it is so large that the named shells are a poor description. Most metals' empty p shells aren't projected on, so their neighbours' counts and shares take in part of that weight."]}, "run_times": {"this_property": ["Our DFT code, r²SCAN single point with density of states (11 atoms, 9×9×9 k-mesh, 16×16×16 k-mesh for the density of states): 45 s on 16 vCPUs (AMD EPYC)."]}}